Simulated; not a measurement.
{"formula": "Eu5Ge3", "space_group": "I4/mcm", "property": "orbital make-up of the electronic states", "method": {"name": "r²SCAN, with Löwdin's projections of the states", "program": "our DFT code", "known_error": "In our tests on 61 crystals, our DFT code and VASP agreed within 0.05 eV on a centre and 1 point on a share nine times in ten, but another choice of orbitals often changes a share by 10 to 60% of itself, and typically moves a centre by 0.1 eV, or by 0.3 for an early metal's d and 0.7 for a metal's p."}, "notes": ["Our DFT code projects the states on free atoms' orbitals, made orthogonal by Löwdin's method, and our own script averages over energy, so counts and shares are approximate.", "A shell's centre is the mean energy of the middle 80% of its filled states, over all its element's atoms, and its marks are the means around their 10% and 90% points. Its count includes its share of the bonds, so a formally empty shell has one too.", "Energies are from the Fermi level, and states are counted down to −12 eV, or −17 for Eu 5d, Ge 4s and Ge 4p. A shell may have gaps between its marks, so its centre is a mean and needn't be a level. Weight in a distant band can pull a mark far out, and the centre too.", "Densities of states are of both spins, and are converged to about 5%, except beside narrow peaks and in dips. Those at the Fermi level are averaged over about 0.1 eV, so beside a steep edge they take in its tail.", "The rest of the states lies in shells that aren't named, such as most elements' outer s, or in no orbital, as between the atoms. Most metals' empty p shells aren't projected on, so their neighbours' counts and shares take in part of that weight.", "The d shell of Eu is wide enough to take in part of the neighbours' states, so its weight in the filled states and at the Fermi level can be too high.", "These states are calculated without spin–orbit coupling, which would split Eu 4f.", "The remaining notes are on the crystal's structure and ground state.", "r²SCAN puts Eu's filled 4f levels too high, which narrows the gap of a compound of divalent Eu or closes it, and its volume can be 5% too small.", "r²SCAN can choose the wrong magnetic order in a metal."], "values": {"filled_shells": {"Eu 5d": {"electrons_per_atom": 1.5, "centre_eV": -1.92, "lower_mark_eV": -7.2, "upper_mark_eV": -0.4}, "Eu 4f": {"electrons_per_atom": 6.8, "centre_eV": -0.36, "lower_mark_eV": -0.5, "upper_mark_eV": -0.2}, "Ge 4s": {"electrons_per_atom": 1.3, "centre_eV": -7.73, "lower_mark_eV": -9.2, "upper_mark_eV": -6.2}, "Ge 4p": {"electrons_per_atom": 3.0, "centre_eV": -1.54, "lower_mark_eV": -3.1, "upper_mark_eV": -0.5}}, "states_at_the_fermi_level_per_eV_per_atom": 0.96, "mean_states_per_eV_per_atom_in_ranges_from_the_fermi_level": {"−1.5 to 0 eV": 3.61, "−0.3 to 0 eV": 4.5, "0 to 0.3 eV": 0.42, "0 to 1.5 eV": 0.65}, "shares_at_the_fermi_level_percent": {"Eu 4f": 63, "Eu 5d": 19, "Ge 4p": 15, "the rest": 2}, "states_at_the_fermi_level_per_eV_per_atom_of_its_element": {"Eu 5d": 0.3, "Eu 4f": 0.97, "Ge 4s": 0.007, "Ge 4p": 0.38}}, "structure": {"cell": {"a": 7.893, "c": 14.844}, "sites": [["Eu", "4c", 0, 0, 0], ["Eu", "16l", 0.1755, 0.6755, 0.1461], ["Ge", "4a", 0, 0, 0.25], ["Ge", "8h", 0.3849, 0.8849, 0]], "relaxed_in": "r²SCAN", "starting_structure": "a calculated one from the Materials Project"}, "ground_state": {"method": "r²SCAN", "program": "our DFT code", "energy_above_hull_meV_per_atom": 0, "magnetic_order": "ferromagnetic"}, "notes_on_the_results": {"notes": ["Within 1.5 eV of the Fermi level the density of states, per eV and atom and averaged over about 0.1 eV, is highest (14.31) at −0.35 eV. It stays above half of that from −0.53 to −0.23 eV. Within 1.5 eV of the Fermi level it is lowest (0.23) at +0.25 eV."]}, "run_times": {"this_property": ["Our DFT code, r²SCAN single point with density of states (16 atoms, 5×5×5 k-mesh, 10×10×10 k-mesh for the density of states, spin-polarised): 2.3 min on 16 vCPUs (AMD EPYC)."]}}